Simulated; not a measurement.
{"formula": "PtO2", "space_group": "R-3m", "property": "electric field gradients and quadrupole couplings", "method": {"name": "r²SCAN+rVV10", "program": "dft", "known_error": "In our tests on 74 crystals, 83 quadrupole couplings of various elements lay typically 10% from the measured ones, and within 25% four times in five, though small ones can be far off."}, "notes": ["The gradients are for atoms at rest. Vzz is the tensor's principal value of largest size. A coupling is the size of eQVzz/h, for the isotope's tabulated quadrupole moment Q (Stone, IAEA, INDC(NDS)-0833, 2021).", "Spin–orbit coupling is left out, which can move the gradients at and beside Pt. In our tests it moved some heavy elements' by next to nothing, and Bi's in Bi₂Se₃ by over half.", "The remaining notes are on the crystal's structure and ground state.", "In our tests on compounds of Rh, Ir, Pd, Pt or Au with oxygen or a halogen, the gap in r²SCAN+rVV10 was typically 30 to 50% narrower than HSE06's, which may itself be too wide."], "structure": {"cell": {"a": 3.116, "c": 12.64}, "sites": [["Pt", "3a", 0, 0, 0], ["O", "6c", 0, 0, 0.2592]], "relaxed_in": "r²SCAN+rVV10", "starting_structure": "a calculated one from the Alexandria database"}, "values": {"sites": {"Pt": {"Vzz_1e21_V_per_m2": null}, "O": {"Vzz_1e21_V_per_m2": -8.08, "asymmetry": 0.0, "Vzz_axis": "along c", "isotope": "17O", "quadrupole_coupling_size_MHz": 5.0, "highest_NQR_line_MHz": 1.5}}}, "ground_state": {"method": "r²SCAN+rVV10", "program": "dft", "energy_above_hull_meV_per_atom": 78, "magnetic_order": "none"}, "notes_on_the_results": {"notes": ["In 10²¹ V/m², Vzz comes out as −2.06 (asymmetry 0.00) at Pt. That isn't given as a value, since it's what is left of large parts that cancel, on which our codes have disagreed.", "By Löwdin's projections, O's p orbital along the axis of Vzz holds 1.73 electrons, and the two across it 1.55 each on average. These counts move charge from anions to cations, so they compare only between sites with like neighbours, and to about 0.03 electron. In our tests an imbalance of under 0.2 electron followed the gradient poorly.", "The remaining notes are on the crystal's structure and ground state.", "The crystal's relaxation began in space group P-1 with 3 atoms in the primitive cell, and ended within 0.03 Å of the higher symmetry of space group R-3m.", "The crystal lies 78 meV per atom above another structure of this formula, a measured one (COD 1530633) in space group Pnnm."]}, "run_times": {"this_property": ["r²SCAN+rVV10 single point with electric field gradients (3 atoms, 1,152 k-points): 7 s on 4 vCPUs (Intel Xeon).", "r²SCAN+rVV10 single point (3 atoms, 1,152 k-points): 5 s on 4 vCPUs (AMD EPYC).", "Together these used 48 vCPU-seconds."]}}